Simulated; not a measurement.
{"series": "Wet etching by H₂O₂, keeping its O–O bond, with 3 further water molecules: Si–OSiH₃, with F or OSiH₃ on the centre", "what_changes": "the number of OSiH₃ groups on the centre", "about": "These values are gathered from the members' own records, and the series may have further members that aren't given here. A pair of members is compared in the methods that have both. The methods disagree on it if two put it in opposite orders, each by more than any stated margin, and it's otherwise too close to tell if one is within that margin. Signs are counted likewise. A percentage is null where the mean size is within the margin. Agreement between methods doesn't show that they're right.", "quantities": [{"quantity": "the free-energy barrier at 25 °C, in kJ/mol, as the largest rise from the separate reactants, their complex or an intermediate", "methods_and_checks": ["Each cluster is a free molecule, whose name gives the bond that breaks after a dash, or as atoms 1 and 2 of its SMILES, and one step's rate isn't a film's etch rate. The functionals' values are def2-TZVPD single points by PySCF 2.15.1, in SMD water unless another continuum is named, on B3LYP-D4's structures, which a learned potential proposed, and with B3LYP-D4's vibrations. Any CCSD(T) is Psi4 1.11's DLPNO, with MP2's correction to the basis limit and ωB97M-V's solvation. The separate reactants are the cluster alone, and the etchant with its waters, each at 1 mol/L but for water, which is pure. Every method's barrier is along the path whose top is the lowest found by ωB97M-V, though it may start from a minimum beside that path, and every method's highest free energy is on that same path, which needn't be the lowest by the other methods. These calculations missed their check against measurements. ωB97M-V's barriers are 13 kJ/mol (17%) off on average for molecules in water, and order 49 of 53 clearly different pairs rightly, but its differences are about as far off as the measured ones are large. Against films' etch rates it's 27 kJ/mol (30%) off for Si, Ge and their compounds, and 44 (54%) too low for metals' oxides. It orders only 24 of 35 clear pairs of films rightly, and wrongly makes nitride faster than silica in dilute HF, and Ge slower than Si in H₂O₂."], "members": [{"member": "SiF₃–OSiH₃", "note": "Associative.", "ωB97M-V": 58.2, "PBE0-D3(BJ)": 64.2, "r²SCAN-D4": 50.2, "LC-ωPBE-D3(BJ)": 60.9, "CCSD(T)": 74.8, "ωB97M-V in C-PCM": 65.7}, {"member": "Si(OSiH₃)F₂–OSiH₃", "note": "Associative.", "ωB97M-V": 72.7, "PBE0-D3(BJ)": 77.8, "r²SCAN-D4": 69.0, "LC-ωPBE-D3(BJ)": 79.3, "ωB97M-V in C-PCM": 75.5}, {"member": "Si(OSiH₃)₂F–OSiH₃", "note": "Associative.", "ωB97M-V": 80.2, "PBE0-D3(BJ)": 85.3, "r²SCAN-D4": 76.7, "LC-ωPBE-D3(BJ)": 86.6, "ωB97M-V in C-PCM": 80.9}], "agreement": {"margin": 4.0, "all methods": {"on_each_member's_sign": {"agree": 3, "disagree": 0}, "on_each_pair's_order": {"agree": 3, "disagree": 0}}, "PBE0-D3(BJ) against ωB97M-V": {"on_each_member's_sign": {"agree": 3, "disagree": 0}, "on_each_pair's_order": {"agree": 3, "disagree": 0}, "mean_difference": 5.4, "mean_absolute_difference_as_percent_of_the_mean_size": 7.7, "mean_absolute_difference_in_changes_between_members_as_percent_of_their_mean_size": 4.1}, "r²SCAN-D4 against ωB97M-V": {"on_each_member's_sign": {"agree": 3, "disagree": 0}, "on_each_pair's_order": {"agree": 3, "disagree": 0}, "mean_difference": -5.07, "mean_absolute_difference_as_percent_of_the_mean_size": 7.2, "mean_absolute_difference_in_changes_between_members_as_percent_of_their_mean_size": 20.5}, "LC-ωPBE-D3(BJ) against ωB97M-V": {"on_each_member's_sign": {"agree": 3, "disagree": 0}, "on_each_pair's_order": {"agree": 3, "disagree": 0}, "mean_difference": 5.23, "mean_absolute_difference_as_percent_of_the_mean_size": 7.4, "mean_absolute_difference_in_changes_between_members_as_percent_of_their_mean_size": 17.7}, "ωB97M-V in C-PCM against ωB97M-V": {"on_each_member's_sign": {"agree": 3, "disagree": 0}, "on_each_pair's_order": {"agree": 3, "disagree": 0}, "mean_difference": 3.67, "mean_absolute_difference_as_percent_of_the_mean_size": 5.2, "mean_absolute_difference_in_changes_between_members_as_percent_of_their_mean_size": 30.9}}}, {"quantity": "the path's highest free energy above the separate reactants at 25 °C, in kJ/mol", "methods_and_checks": ["Each cluster is a free molecule, whose name gives the bond that breaks after a dash, or as atoms 1 and 2 of its SMILES, and one step's rate isn't a film's etch rate. The functionals' values are def2-TZVPD single points by PySCF 2.15.1, in SMD water unless another continuum is named, on B3LYP-D4's structures, which a learned potential proposed, and with B3LYP-D4's vibrations. Any CCSD(T) is Psi4 1.11's DLPNO, with MP2's correction to the basis limit and ωB97M-V's solvation. The separate reactants are the cluster alone, and the etchant with its waters, each at 1 mol/L but for water, which is pure. Every method's barrier is along the path whose top is the lowest found by ωB97M-V, though it may start from a minimum beside that path, and every method's highest free energy is on that same path, which needn't be the lowest by the other methods. These calculations missed their check against measurements. ωB97M-V's barriers are 13 kJ/mol (17%) off on average for molecules in water, and order 49 of 53 clearly different pairs rightly, but its differences are about as far off as the measured ones are large. Against films' etch rates it's 27 kJ/mol (30%) off for Si, Ge and their compounds, and 44 (54%) too low for metals' oxides. It orders only 24 of 35 clear pairs of films rightly, and wrongly makes nitride faster than silica in dilute HF, and Ge slower than Si in H₂O₂."], "members": [{"member": "SiF₃–OSiH₃", "ωB97M-V": 58.2, "PBE0-D3(BJ)": 64.2, "r²SCAN-D4": 50.2, "LC-ωPBE-D3(BJ)": 60.9, "CCSD(T)": 74.8, "ωB97M-V in C-PCM": 65.7}, {"member": "Si(OSiH₃)F₂–OSiH₃", "ωB97M-V": 72.7, "PBE0-D3(BJ)": 77.8, "r²SCAN-D4": 69.0, "LC-ωPBE-D3(BJ)": 79.3, "ωB97M-V in C-PCM": 75.5}, {"member": "Si(OSiH₃)₂F–OSiH₃", "ωB97M-V": 80.2, "PBE0-D3(BJ)": 85.3, "r²SCAN-D4": 76.7, "LC-ωPBE-D3(BJ)": 86.6, "ωB97M-V in C-PCM": 80.9}], "agreement": {"margin": 4.0, "all methods": {"on_each_member's_sign": {"agree": 3, "disagree": 0}, "on_each_pair's_order": {"agree": 3, "disagree": 0}}, "PBE0-D3(BJ) against ωB97M-V": {"on_each_member's_sign": {"agree": 3, "disagree": 0}, "on_each_pair's_order": {"agree": 3, "disagree": 0}, "mean_difference": 5.4, "mean_absolute_difference_as_percent_of_the_mean_size": 7.7, "mean_absolute_difference_in_changes_between_members_as_percent_of_their_mean_size": 4.1}, "r²SCAN-D4 against ωB97M-V": {"on_each_member's_sign": {"agree": 3, "disagree": 0}, "on_each_pair's_order": {"agree": 3, "disagree": 0}, "mean_difference": -5.07, "mean_absolute_difference_as_percent_of_the_mean_size": 7.2, "mean_absolute_difference_in_changes_between_members_as_percent_of_their_mean_size": 20.5}, "LC-ωPBE-D3(BJ) against ωB97M-V": {"on_each_member's_sign": {"agree": 3, "disagree": 0}, "on_each_pair's_order": {"agree": 3, "disagree": 0}, "mean_difference": 5.23, "mean_absolute_difference_as_percent_of_the_mean_size": 7.4, "mean_absolute_difference_in_changes_between_members_as_percent_of_their_mean_size": 17.7}, "ωB97M-V in C-PCM against ωB97M-V": {"on_each_member's_sign": {"agree": 3, "disagree": 0}, "on_each_pair's_order": {"agree": 3, "disagree": 0}, "mean_difference": 3.67, "mean_absolute_difference_as_percent_of_the_mean_size": 5.2, "mean_absolute_difference_in_changes_between_members_as_percent_of_their_mean_size": 30.9}}}, {"quantity": "the free energy of the whole reaction with the neutral reagent, between separate molecules with no explicit water at 25 °C, in kJ/mol", "methods_and_checks": ["Each cluster is a free molecule, whose name gives the bond that breaks after a dash, or as atoms 1 and 2 of its SMILES, and one step's rate isn't a film's etch rate. The functionals' values are def2-TZVPD single points by PySCF 2.15.1, in SMD water unless another continuum is named, on B3LYP-D4's structures, which a learned potential proposed, and with B3LYP-D4's vibrations. Any CCSD(T) is Psi4 1.11's DLPNO, with MP2's correction to the basis limit and ωB97M-V's solvation. The separate reactants are the cluster alone, and the etchant with its waters, each at 1 mol/L but for water, which is pure.", "Against eight measured equilibria, ωB97M-V's net reactions are 28 kJ/mol (109%) too favourable for the four in which HF replaces a borate's OH, and 6 (47%) off on average for the rest."], "members": [{"member": "SiF₃–OSiH₃", "ωB97M-V": 42.6, "PBE0-D3(BJ)": 44.5, "r²SCAN-D4": 39.1, "LC-ωPBE-D3(BJ)": 48.2, "CCSD(T)": 43.8, "ωB97M-V in C-PCM": 42.5}, {"member": "Si(OSiH₃)F₂–OSiH₃", "ωB97M-V": 41.7, "PBE0-D3(BJ)": 44.4, "r²SCAN-D4": 38.9, "LC-ωPBE-D3(BJ)": 47.5, "CCSD(T)": 42.9, "ωB97M-V in C-PCM": 41.8}, {"member": "Si(OSiH₃)₂F–OSiH₃", "ωB97M-V": 34.8, "PBE0-D3(BJ)": 37.7, "r²SCAN-D4": 32.2, "LC-ωPBE-D3(BJ)": 40.5, "CCSD(T)": 36.0, "ωB97M-V in C-PCM": 35.1}], "agreement": {"margin": 4.0, "all methods": {"on_each_member's_sign": {"agree": 3, "disagree": 0}, "on_each_pair's_order": {"agree": 2, "disagree": 0, "too_close_to_tell": 1}}, "PBE0-D3(BJ) against ωB97M-V": {"on_each_member's_sign": {"agree": 3, "disagree": 0}, "on_each_pair's_order": {"agree": 2, "disagree": 0, "too_close_to_tell": 1}, "mean_difference": 2.5, "mean_absolute_difference_as_percent_of_the_mean_size": 6.3, "mean_absolute_difference_in_changes_between_members_as_percent_of_their_mean_size": 12.8}, "r²SCAN-D4 against ωB97M-V": {"on_each_member's_sign": {"agree": 3, "disagree": 0}, "on_each_pair's_order": {"agree": 2, "disagree": 0, "too_close_to_tell": 1}, "mean_difference": -2.97, "mean_absolute_difference_as_percent_of_the_mean_size": 7.5, "mean_absolute_difference_in_changes_between_members_as_percent_of_their_mean_size": 11.5}, "LC-ωPBE-D3(BJ) against ωB97M-V": {"on_each_member's_sign": {"agree": 3, "disagree": 0}, "on_each_pair's_order": {"agree": 2, "disagree": 0, "too_close_to_tell": 1}, "mean_difference": 5.7, "mean_absolute_difference_as_percent_of_the_mean_size": 14.4, "mean_absolute_difference_in_changes_between_members_as_percent_of_their_mean_size": 2.6}, "CCSD(T) against ωB97M-V": {"on_each_member's_sign": {"agree": 3, "disagree": 0}, "on_each_pair's_order": {"agree": 2, "disagree": 0, "too_close_to_tell": 1}, "mean_difference": 1.2, "mean_absolute_difference_as_percent_of_the_mean_size": 3.0, "mean_absolute_difference_in_changes_between_members_as_percent_of_their_mean_size": 0.0}, "ωB97M-V in C-PCM against ωB97M-V": {"on_each_member's_sign": {"agree": 3, "disagree": 0}, "on_each_pair's_order": {"agree": 2, "disagree": 0, "too_close_to_tell": 1}, "mean_difference": 0.1, "mean_absolute_difference_as_percent_of_the_mean_size": 0.4, "mean_absolute_difference_in_changes_between_members_as_percent_of_their_mean_size": 5.1}}}]}